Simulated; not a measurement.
{"formula": "Ag2HgGeTe2Se2", "space_group": "C2", "property": "effective masses", "method": {"name": "r²SCAN+rVV10 without spin–orbit coupling or phonons, as the bare bands' conductivity masses, averaged over each edge's carriers at 300 K", "program": "The DFT code and BoltzTraP2 26.3.1"}, "notes": ["A carrier's mass is the harmonic mean over directions.", "The distance to the next band is the least at one k-point, among the states within 0.1 eV of the edge.", "Spin–orbit coupling on its heavy atoms can change the masses markedly.", "The remaining notes are on the crystal's structure and ground state.", "The ground state's two gaps alone don't show whether spin–orbit coupling has inverted the bands.", "r²SCAN+rVV10 puts Cu's and Ag's filled d levels too high, so such a compound's gap is typically 0.6 to 1.1 eV too narrow, and can close."], "caution": "Some of these results are doubtful; see the notes after them.", "values": {"electron_mass_mₑ": 0.11, "electron_masses_by_direction_mₑ": {"at 23° from the normal to the ab plane": 0.088, "along b": 0.12, "at 23° from a": 0.14}, "electron_density_of_states_mass_mₑ": 0.1, "effective_density_of_conduction_states_at_300_K_per_cm3": 8.1e+17, "conduction_bottom_at": "Γ", "distance_to_the_next_conduction_band_eV": 1.66, "hole_mass_mₑ": 0.58, "hole_masses_by_direction_mₑ": {"at 21° from the normal to the ab plane": 0.33, "along b": 0.67, "at 21° from a": 1.6}, "hole_density_of_states_mass_mₑ": 0.77, "effective_density_of_valence_states_at_300_K_per_cm3": 1.7e+19, "valence_top_at": "Γ", "distance_to_the_next_valence_band_eV": 0.04}, "structure": {"cell": {"a": 13.499, "b": 6.108, "c": 6.079, "beta": 115.28}, "sites": [["Ag", "4c", 0.2451, 0, 0.2891], ["Hg", "2a", 0, 0.4065, 0], ["Ge", "2b", 0, 0.9214, 0.5], ["Te", "4c", 0.1357, 0.1824, 0.8364], ["Se", "4c", 0.1112, 0.7208, 0.3556]], "relaxed_in": "r²SCAN+rVV10", "starting_structure": "a calculated one from the Open Quantum Materials Database"}, "ground_state": {"method": "r²SCAN+rVV10", "program": "dft", "energy_above_hull_meV_per_atom": 32, "magnetic_order": "none"}, "notes_on_the_results": {"notes": ["Spin–orbit coupling may invert these bands, which would make these masses false.", "The gap of these bands, 0.23 eV, is well under HSE06's with spin–orbit coupling, 0.43, so a light band's mass is probably too light.", "The remaining notes are on the crystal's structure and ground state.", "The crystal's relaxation moved far from the starting structure."], "on_the_method": {"known_error": "These bands' gap is far from HSE06's, which our tests don't cover, and a light band's mass can then be off by a factor of two or more."}}, "run_times": {"this_property": ["r²SCAN+rVV10 single point with band energies, 5 runs (8 atoms, 96 k-points): from 11 s (bands at 72 k-points) to 24 s (bands at 320 k-points) on 16 vCPUs (AMD EPYC), summing to 98 s.", "BoltzTraP2, band interpolation and Boltzmann transport (8 atoms, 4 bands, 597 irreducible k-points): 7 s on 4 vCPUs (AMD EPYC).", "Together these used 27 vCPU-minutes."]}}